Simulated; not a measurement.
{"formula": "GaVF6", "space_group": "R-3", "property": "refractive index and optical absorption", "method": {"name": "r²SCAN+U by independent particles, moved to HSE06's gap, without excitons, local fields, phonons or spin–orbit coupling", "program": "dft", "known_error": "We have no test on magnets, and in our tests on 54 other crystals with direct gaps over 1.2 eV, it missed the refractive index measured below the gap by 3% on average."}, "notes": ["In a magnet one shift for all transitions is crude, and those within an ion's own shell, which colour many such crystals, are missing.", "The onsets share the error of HSE06's gap. In our tests on 44 magnetic insulators of 3d metals, HSE06 missed the measured gap, mostly an edge of absorption, by 0.7 eV on average, and was usually too wide.", "Coordinates of k are in the reciprocal axes of the conventional cell.", "The remaining notes are on the crystal's structure and ground state.", "In our tests on five chlorides and bromides, the gap in r²SCAN with a U was up to 1.5 eV too narrow. We have tested no fluoride, whose gap may be several eV too narrow.", "r²SCAN+U can choose the wrong magnetic order, or give one to a crystal that really has none."], "caution": "Some of these results are doubtful; see the notes after them.", "structure": {"cell": {"a": 5.007, "c": 13.29}, "sites": [["Ga", "3a", 0, 0, 0], ["V", "3b", 0, 0, 0.5], ["F", "18f", 0.005, 0.3834, 0.7486]], "relaxed_in": "r²SCAN+U (U = 1 eV on V)", "starting_structure": "a calculated one from the Alexandria database"}, "values": {"refractive_index_at_long_wavelengths": 1.5, "electronic_permittivity": 2.26, "refractive_index_at_589_nm": 1.52, "birefringence_at_long_wavelengths": 0.0, "birefringence_at_589_nm": 0.0, "abbe_number": 69, "onset_of_direct_absorption_at_1_per_μm_eV": 3.81, "onset_above_band_gap_eV": 0.07, "onset_of_direct_absorption_at_10_per_μm_eV": 7.17, "direct_absorption_at_589_nm_per_μm": 0, "efficiency_of_an_ideal_solar_cell_0.5_μm_thick_by_direct_absorption_percent": 0.1}, "ground_state": {"method": "r²SCAN+U", "program": "dft", "energy_above_hull_meV_per_atom": 0, "magnetic_order": "ferromagnetic", "kind_of_order_is_decided_in_this_method": false}, "notes_on_the_results": {"notes": ["Every transition is moved up by 1.85 eV, which makes the least direct gap 3.78 eV, as in HSE06. The band gap in HSE06 is 3.74 eV, and without phonons nothing is absorbed between the two.", "The transition across r²SCAN+U's least direct gap, at the zone-boundary point k = (0, 0.5, 1), is forbidden or nearly so: its Kane energy 2|p|²/m is under 0.01 eV. No transition at that point up to 3.0 eV higher has a mean Kane energy of 1 eV.", "Some polarisation reaches 1 per μm at 3.78 eV, but from 3.85 to 5.55 eV none does, and only at 5.58 eV do they all. By axis, it is first reached at 5.56 eV across c and 3.78 eV along c. In between, the strongest absorption falls back to 0.00 per μm, at 4.14 eV.", "Up to 11 eV, the mean ε₂, smoothed, has peaks of 0.15 at 5.8 eV, 0.97 at 7.3 eV, 0.84 at 8.6 eV and 2.8 at 10.5 eV.", "A weaker band lies below the main absorption, and the onset at 1 per μm may be either's.", "The remaining notes are on the crystal's structure and ground state.", "The magnetic order is undecided, since the lowest states are too close to rank with confidence."]}, "run_times": {"this_property": ["HSE06 single point (8 atoms, 4×4×4 k-mesh, spin-polarised): 8 s on 16 vCPUs (AMD EPYC).", "r²SCAN+U single point with independent-particle optics, 2 runs (8 atoms, 8×8×8 k-mesh, spin-polarised): 45 s (1 k-point for the optics, 17 empty bands) and 15 min (28 empty bands) on 4 vCPUs (AMD EPYC).", "Together these used 64 vCPU-minutes."]}}